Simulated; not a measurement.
{"molecule": "ReF", "what": "How rhenium monofluoride ionises, takes up an electron and breaks into ions, in the gas", "formula": "FRe", "about": "Each species is calculated as one molecule in vacuum, in its lowest form found. Molecules are chosen to fill series, and some have never been made.", "series": ["The ions of MF, in the gas", "The ions of ReX, in the gas", "The ions of ReOₙF, in the gas", "The ions of ReFₙ, in the gas", "Ions by the loss of F from MF, in the gas", "Ions by the loss of X from ReX, in the gas", "Ions by the loss of F from ReOₙF, in the gas", "Ions by the loss of F from ReFₙ, in the gas"], "method": {"program": "PySCF 2.15.1, with density fitting. Our own code converges most of its orbitals, by direct minimisation, moves the atoms, and does some of its sums in a faster order.", "structures": "Relaxed in ωB97X-D3(BJ) and def2-TZVP (def2-SVP on C and H past 12 atoms), with core potentials beyond Kr, and with diffuse s and p functions for an anion. Differences of its forces gave the harmonic vibrations. Hirshfeld's charges and spins rest on spherical, spin-restricted Hartree–Fock atoms in their ground configurations, with fractional fillings.", "search": "A neutral's shapes, conformers and spins were searched with the learned potential OrbMol-v2, and then with DFT. Each ion was relaxed in its likely spins, first in def2-SVP, from the neutral's structure, from forms that the potential proposed and, with up to 8 atoms, from stretched and bent ones. It's the lowest form that any start reached, even if its bonds changed. Other isomers weren't searched for, and may lie lower.", "energies": "Differences of single points on those structures, with all electrons and scalar relativity (X2C), in x2c-TZVPPall with diffuse s, p and d functions (on H, x2c-TZVPall with a diffuse s). Each electronic state is the lowest found in ωB97X-D3(BJ), and the other methods start from it. Open shells are unrestricted, and so is a singlet where that was found to lower it. The main method is ωB97M-V, whose VV10 term is added after convergence, and B2GP-PLYP is a double hybrid. Each species has the spin that is lowest in ωB97M-V, unless all three other functionals put another lower. PBE0, and r²SCAN more so, tend to spread a hole or an extra electron too widely, which makes such ions too stable. An anion counts only if it holds its electron, in ωB97M-V and at its own structure, since the energy of one that doesn't depends on the basis.", "CCSD(T)": "On BHandHLYP's determinant of the same state, in x2c-QZVPPall with diffuse s to f functions (on H, x2c-TZVPPall with diffuse s and p). The empty orbitals are cut to the natural ones with fillings over about 10⁻⁴, and MP2 adds the rest. The valence is correlated, with the outer core of groups 1 to 12 and the filled d shell of groups 13 and 14. It isn't extrapolated to a complete basis.", "shared_terms": "Every method's value includes the same spin–orbit shift, from two-component X2C with Boettger's screening, in a split-valence basis, with 30% exact and 70% non-collinear Slater exchange, whose spin part is scaled where a transition metal's spin would otherwise change. In tests that scaling itself lowered a state by up to 0.14 eV (2% of an ionisation energy), and which states had it isn't recorded. The shift can also miss much of a degenerate level's lowering, which matters most in small radicals of heavy metals. Adiabatic values and thresholds are for 0 K, with the same unscaled zero-point energies. Vertical ones have none. An affinity is positive where the anion lies below the neutral.", "neutrals_whose_search_was_refined_in_PBE0-D3(BJ)_in_dft": ["ReF"]}, "checks_against_measurements": ["On 24 measured vertical ionisation energies of transition metals' compounds (d⁰ and d¹⁰ halides and oxides, metallocenes and two carbonyls), ωB97M-V is off by a mean of 0.22 eV (2.3%), which passes the limit of 5% that was set beforehand, as do its trends. It had no case like this one, so this counts as unchecked.", "On 23 measured adiabatic ionisation energies of transition metals' compounds (small oxides, carbonyls, Cp compounds and three monofluorides), ωB97M-V is off by a mean of 0.22 eV (2.9%), which passes the limit of 5% that was set beforehand, as do its trends. It had no case like this one, so this counts as unchecked.", "On 36 measured adiabatic electron affinities of transition metals' compounds (mostly oxides and carbonyls, with only two halides), ωB97M-V is off by a mean of 0.20 eV (9.8%), which passes the limit of 12% that was set beforehand, as do its trends. It had no case like this one, so this counts as unchecked.", "On 14 measured vertical detachment energies (two thirds of them of metal halides' closed-shell anions), ωB97M-V is off by a mean of 0.13 eV (2.7%), but that is too few to judge. It gave no value for 1 more. Its mean signed error is -2.0%, and its largest is 0.22 eV. Its differences between related molecules are 17% off, and 5 of the 5 that are clearly not zero have the right sign. The other methods' mean errors are PBE0-D3(BJ) 11.1% on 14, r²SCAN-D4 15.0% on 14, B2GP-PLYP-D3(BJ) 5.4% on 14, CCSD(T) 1.2% on 14.", "On 16 measured thresholds of dissociative ionisation (of halomethanes, three hydrides and three carbonyls), ωB97M-V is off by a mean of 0.25 eV (2.1%), which passes the limit of 3% that was set beforehand, as do its trends. It had no case like this one, so this counts as unchecked.", "Vertical affinities and the other thresholds have no check of their own."], "check_of_the_search": "120 of these molecules, of up to 25 atoms, were drawn at random and calculated again from other starts, with twice the search. Of 63 main-group ones, 59 kept their ionisation energies and adiabatic affinity within 0.05 eV (about 0.5% of an ionisation energy), and in 1 a value changed by over 0.2 eV or only one search found the ion. Of 57 with a transition metal, 54 kept their ionisation energies and adiabatic affinity within 0.05 eV (about 0.5% of an ionisation energy), and in none a value changed by over 0.2 eV or only one search found the ion.", "check_in_a_second_code": "Psi4 1.11 repeated ωB97M-V's single points for 56 small molecules drawn at random, from its own first guess and with no search for the electronic state. Of 99 adiabatic ionisation energies and affinities, 88 agree within 0.02 eV (about 0.2% of an ionisation energy, or 1% of an affinity), and 9 differ by over 0.1 eV. In 8 of those Psi4's total energies are the higher, as they would be if it stopped in a higher state. The median difference is 0.3 meV. ", "doubts": ["Some of these results are doubtful; see the notes after them."], "ionisation": {"vertical_ionisation_energy": {"eV": {"ωB97M-V": 8.45, "PBE0-D3(BJ)": 8.09, "r²SCAN-D4": 7.99, "B2GP-PLYP-D3(BJ)": 8.3, "CCSD(T)": 8.25}, "agreement": "They agree on its sign, and span 0.46 eV (5% of ωB97M-V's).", "of_which_eV": {"spin–orbit": 0.29}}, "adiabatic_ionisation_energy": {"eV": {"ωB97M-V": 8.43, "PBE0-D3(BJ)": 8.06, "r²SCAN-D4": 7.96, "B2GP-PLYP-D3(BJ)": 8.28, "CCSD(T)": 8.24}, "agreement": "They agree on its sign, and span 0.47 eV (6% of ωB97M-V's).", "of_which_eV": {"zero-point": 0.0, "spin–orbit": 0.28}}, "the_ion's_relaxation_from_the_neutral's_structure_in_ωB97M-V_eV": -0.02, "the_orbital_that_is_emptied_in_ωB97M-V": {"percent_on": {"Re 6s": 83, "Re 5d": 15}, "rms_radius_Å": 1.7, "without_that_electron_it_is_a": "sextet"}}, "attachment": {"vertical_electron_affinity": {"eV": {"ωB97M-V": 0.88, "PBE0-D3(BJ)": 0.99, "r²SCAN-D4": 1.02, "B2GP-PLYP-D3(BJ)": 0.89, "CCSD(T)": 1.03}, "agreement": "They agree on its sign, and span 0.15 eV (17% of ωB97M-V's).", "of_which_eV": {"spin–orbit": -0.26}}, "adiabatic_electron_affinity": {"eV": {"ωB97M-V": 1.16, "PBE0-D3(BJ)": 1.19, "r²SCAN-D4": 1.23, "B2GP-PLYP-D3(BJ)": 1.16, "CCSD(T)": 1.32}, "agreement": "They agree on its sign, and span 0.16 eV (14% of ωB97M-V's).", "of_which_eV": {"zero-point": 0.02, "spin–orbit": -0.31}}, "anion's_vertical_detachment_energy": {"eV": {"ωB97M-V": 1.87, "PBE0-D3(BJ)": 1.54, "r²SCAN-D4": 1.47, "B2GP-PLYP-D3(BJ)": 1.76, "CCSD(T)": 1.73}, "agreement": "They agree on its sign, and span 0.40 eV (21% of ωB97M-V's).", "of_which_eV": {"spin–orbit": -0.01}}, "the_ion's_relaxation_from_the_neutral's_structure_in_ωB97M-V_eV": -0.3, "the_extra_electron's_orbital_in_the_relaxed_anion_in_ωB97M-V": {"percent_on": {"Re 6s": 83, "Re 5d": 12, "beyond the free atoms' filled and partly filled shells": 5}, "rms_radius_Å": 2.1, "without_that_electron_it_is_a": "septet"}}, "breaking": {"a_threshold_is": "The least energy that an electron has to bring, for two parts at rest in their lowest forms. An ion can appear later than that, since no barrier or rate of breaking is calculated, and attachment happens only at the molecule's resonances, which aren't calculated either. A negative threshold means that the step gives out energy. To break a bond into neutrals or an ion pair, an electron usually has to excite the molecule first, which can take several eV more than the energy given. Only the breaks that are listed were calculated, and another, such as one within a ligand or the loss of H2 or HX, may need less.", "breaks": [{"parts": [{"species": "Re", "name": "rhenium atom", "spins": {"Re": "sextet", "Re⁺": "septet"}, "in_ωB97M-V_eV": {"adiabatic ionisation energy": 7.96}, "notes": ["No form of Re⁻ was found that holds its electron and lies less than 1 eV above Re, in ωB97X-D3(BJ) and without zero-point energy."]}, {"species": "F", "name": "fluorine atom", "spins": {"F": "doublet", "F⁺": "triplet", "F⁻": "singlet"}, "in_ωB97M-V_eV": {"adiabatic ionisation energy": 17.43, "adiabatic electron affinity": 3.34}}], "thresholds": [{"bond dissociation energy at 0 K": "ReF → Re + F", "eV": {"ωB97M-V": 4.48, "PBE0-D3(BJ)": 4.47, "r²SCAN-D4": 4.74, "B2GP-PLYP-D3(BJ)": 4.42, "CCSD(T)": 4.31}, "agreement": "They agree on its sign, and span 0.43 eV (10% of ωB97M-V's).", "of_which_eV": {"zero-point": -0.04, "spin–orbit": 0.34}}, {"dissociative ionisation": "e⁻ + ReF → Re⁺ + F + 2 e⁻", "eV": {"ωB97M-V": 12.45, "PBE0-D3(BJ)": 11.97, "r²SCAN-D4": 12.09, "B2GP-PLYP-D3(BJ)": 12.26, "CCSD(T)": 12.02}, "agreement": "They agree on its sign, and span 0.48 eV (4% of ωB97M-V's).", "of_which_eV": {"zero-point": -0.04, "spin–orbit": 0.37}, "dissociation_energy_of_ReF⁺_into_these_in_ωB97M-V_eV": 4.01}, {"dissociative ionisation": "e⁻ + ReF → Re + F⁺ + 2 e⁻", "eV": {"ωB97M-V": 21.91, "PBE0-D3(BJ)": 21.9, "r²SCAN-D4": 22.26, "B2GP-PLYP-D3(BJ)": 21.79, "CCSD(T)": 21.63}, "agreement": "They agree on its sign, and span 0.63 eV (3% of ωB97M-V's).", "of_which_eV": {"zero-point": -0.04, "spin–orbit": 0.34}, "dissociation_energy_of_ReF⁺_into_these_in_ωB97M-V_eV": 13.48}, {"dissociative attachment": "e⁻ + ReF → Re + F⁻", "eV": {"ωB97M-V": 1.15, "PBE0-D3(BJ)": 1.25, "r²SCAN-D4": 1.45, "B2GP-PLYP-D3(BJ)": 1.06, "CCSD(T)": 0.96}, "agreement": "They agree on its sign, and span 0.49 eV (43% of ωB97M-V's).", "of_which_eV": {"zero-point": -0.04, "spin–orbit": 0.34}, "dissociation_energy_of_ReF⁻_into_these_in_ωB97M-V_eV": 2.3}, {"ion pair": "e⁻ + ReF → Re⁺ + F⁻ + e⁻", "eV": {"ωB97M-V": 9.11, "PBE0-D3(BJ)": 8.75, "r²SCAN-D4": 8.8, "B2GP-PLYP-D3(BJ)": 8.9, "CCSD(T)": 8.68}, "agreement": "They agree on its sign, and span 0.43 eV (5% of ωB97M-V's).", "of_which_eV": {"zero-point": -0.04, "spin–orbit": 0.37}}]}], "notes": ["In ωB97M-V the lowest dissociative ionisation here is e⁻ + ReF → Re⁺ + F + 2 e⁻, at 12.45 eV. It's the lowest in the other methods too."]}, "structures": [{"species": "ReF", "spin": "quintet", "⟨S²⟩_in_ωB97M-V": 6.06, "spins_relaxed": ["quintet", "septet"], "electronic_energies_of_other_low_spins_over_this_one_eV": {"septet": {"ωB97M-V": 0.41, "PBE0-D3(BJ)": 0.03, "r²SCAN-D4": -0.07, "B2GP-PLYP-D3(BJ)": 0.3}}, "in_ωB97X-D3(BJ)": {"parts": [{"part": "Re", "count": 1, "Hirshfeld_charge_e": 0.21, "Hirshfeld_spin": 3.85}, {"part": "F", "count": 1, "distances_Å": {"Re–F": 1.845}, "Hirshfeld_charge_e": -0.21, "Hirshfeld_spin": 0.15}], "zero_point_energy_eV": 0.043, "harmonic_wavenumbers_cm⁻¹": "697", "atoms_Å": "Re 0.000 0.000 0.000; F -1.204 -1.376 -0.246"}}, {"species": "ReF⁺", "spin": "sextet", "⟨S²⟩_in_ωB97M-V": 8.76, "spins_relaxed": ["doublet", "quartet", "sextet"], "starts_relaxed": {"by DFT": 6}, "in_ωB97X-D3(BJ)": {"parts": [{"part": "Re", "count": 1, "Hirshfeld_charge_e": 1.11, "Hirshfeld_spin": 4.79}, {"part": "F", "count": 1, "distances_Å": {"Re–F": 1.818}, "Hirshfeld_charge_e": -0.11, "Hirshfeld_spin": 0.21}], "zero_point_energy_eV": 0.046, "harmonic_wavenumbers_cm⁻¹": "750", "atoms_Å": "Re 0.000 0.000 0.000; F -1.187 -1.361 -0.210"}}, {"species": "ReF⁻", "spin": "sextet", "⟨S²⟩_in_ωB97M-V": 8.78, "spins_relaxed": ["doublet", "quartet", "sextet"], "starts_relaxed": {"by DFT": 6}, "in_ωB97X-D3(BJ)": {"parts": [{"part": "Re", "count": 1, "Hirshfeld_charge_e": -0.58, "Hirshfeld_spin": 4.85}, {"part": "F", "count": 1, "distances_Å": {"Re–F": 2.042}, "Hirshfeld_charge_e": -0.42, "Hirshfeld_spin": 0.15}], "zero_point_energy_eV": 0.026, "harmonic_wavenumbers_cm⁻¹": "427", "atoms_Å": "Re 0.000 0.000 0.000; F -1.334 -1.528 -0.236"}}], "notes_on_the_results": {"doubts": ["ωB97M-V is 0.43 eV from CCSD(T) for e⁻ + ReF → Re⁺ + F⁻ + e⁻ (and over 0.35 eV for 1 more threshold), so the main value is unsure.", "The spin–orbit shift, which is only rough for a transition metal's ions, is 0.37 eV for e⁻ + ReF → Re⁺ + F⁻ + e⁻ (and over 0.1 eV for the vertical electron affinity, the adiabatic ionisation energy, the vertical ionisation energy, the adiabatic electron affinity and 4 more thresholds).", "The methods disagree on the spin of ReF: the septet is lower in r²SCAN-D4, by up to 0.07 eV. The relaxed ReF is taken as the quintet in every method."]}, "run_times": ["ωB97X-D3(BJ) relaxations of a neutral species, with its vibrations, and its single points in four functionals and with spin–orbit coupling, and its ions at that structure, its Hartree–Fock orbitals and its dipole in small fields, in PySCF, 3 runs (1 to 2 atoms): 14 to 465 s each on 4 vCPUs (AMD EPYC).", "CCSD(T) in a quadruple-zeta basis, in PySCF, 3 runs (2 atoms): 69 to 216 s each on 8 vCPUs (AMD EPYC, Intel Xeon).", "ωB97X-D3(BJ) relaxations of a cation, with its vibrations, and its single points in four functionals and with spin–orbit coupling, in PySCF, 3 runs (1 to 2 atoms): 10 to 88 s each on 4 vCPUs (AMD EPYC).", "ωB97X-D3(BJ) relaxations of an anion, with its vibrations, and its single points in four functionals and with spin–orbit coupling, in PySCF, 2 runs (1 to 2 atoms): 13 to 162 s each on 4 vCPUs (AMD EPYC).", "CCSD(T) in a quadruple-zeta basis, in PySCF, 5 runs (1 atoms): 7 to 49 s each on 4 vCPUs (AMD EPYC).", "ωB97X-D3(BJ) relaxations of an anion, in PySCF (1 atoms): 19 s on 4 vCPUs (AMD EPYC)."]}